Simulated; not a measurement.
{"formula": "PtSe2", "space_group": "P-3m1", "property": "relaxed structure and ground state", "method": {"name": "rVV10", "program": "VASP 6.6.1", "in_general": "The crystal is relaxed with density functional theory in VASP, a plane-wave PAW code, using rVV10, a nonlocal van der Waals functional, with spin. DFT starts from a learned potential's guess (PET-MAD or PET-OMat) where that lies near the starting structure, and from the starting structure too where the guess goes far. A few collinear magnetic orders are tried wherever a moment survives, and the relaxation keeps the starting symmetry unless such an order lowers it. All this is at 0 K, for perfectly ordered crystals, without zero-point energy, spin–orbit coupling or a Hubbard U. VASP gives the energies, forces and stresses, and our own optimiser moves the atoms and the cell, with the stress corrected for the finite cutoff."}, "structure": {"cell": {"a": 3.833, "c": 5.168}, "sites": [["Pt", "1a", 0, 0, 0], ["Se", "2d", "1/3", "2/3", 0.2556]], "relaxed_in": "rVV10", "starting_structure": "a measured one from the Crystallography Open Database", "before_relaxation": {"space_group": "P-3m1", "cell": {"a": 3.731, "c": 5.072}, "sites": [["Pt", "1a", 0, 0, 0], ["Se", "2d", "1/3", "2/3", 0.25]]}}, "values": {"volume_Å3_per_atom": 21.91, "density_g_per_cm3": 8.92, "formation_energy_eV_per_atom": -0.351, "band_gap_eV": 0.0, "magnetic_order": "none"}, "measured": ["Measured at an unlisted temperature: a = 3.731 Å and c = 5.072 Å (Zeitschrift für Physikalische Chemie, Abteilung B: Chemie der Elementarprozesse, Aufbau der Materie 2, 349, 1929; COD 1539198). Cells that old were often given in kX units, and so may be 0.2% too short. The relaxed volume is 7.5% larger. In the measured cell, the relaxed fractional coordinates put every atom within 0.03 Å of its measured place."], "notes_on_the_results": {"notes": ["Relaxed PtSe₂: space group P-3m1, 3 atoms in the primitive cell, 21.91 Å³ per atom, 8.92 g/cm³", "Neighbours: Pt has 6 Se at 2.58 Å [PtSe₆ octahedron, angles 84 to 96°]. Se has 3 Pt at 2.58 Å. The shortest Pt–Pt distance is 3.83 Å.", "The strongest bonds, judged by their lengths, form layers, and the shortest contact between those is Se–Se at 3.36 Å.", "Formation energy: −0.351 eV per atom, from fcc Pt (space group Fm-3m) and trigonal Se (space group P3_121).", "Magnetism: no moments. No lower state came from starting with parallel spins.", "Band gap (rVV10): none, as the valence and conduction bands overlap, by at least 0.67 eV. The density of states at the Fermi level, averaged over about 0.1 eV, is 0.24 per eV per atom."]}, "run_times": {"this_calculation": ["VASP, rVV10 single point, 3 runs (3 atoms, light settings): from 14 s (384 k-points) to 25 s (384 k-points, spin-polarised) on 16 vCPUs, summing to 54 s.", "The learned potential PET-OMat, finite-difference Hessian to precondition DFT's relaxation, 3 runs (3 atoms): 8 to 10 s each on 4 vCPUs (AMD EPYC), summing to 28 s.", "VASP, rVV10 relaxation, 3 runs (3 atoms): from 58 s (384 k-points, 3 steps) to 1.8 min (144 k-points, 7 steps) on 16 vCPUs (AMD EPYC), summing to 4.3 min.", "VASP, rVV10 single point with band energies (3 atoms, 800 k-points, bands at 825 k-points): 60 s on 16 vCPUs (AMD EPYC).", "Together these used 1.7 vCPU-hours."]}}